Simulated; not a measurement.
{"formula": "NaVO3", "space_group": "C2/c", "property": "relaxed structure and ground state", "method": {"name": "r²SCAN+D3", "program": "dft", "in_general": "The crystal is relaxed with density functional theory in a plane-wave PAW code, using r²SCAN+D3, with spin. That is r²SCAN, a meta-GGA functional, with the D3(BJ) correction for dispersion forces. DFT starts from a learned potential's guess (PET-MAD or PET-OMat) where that lies near the starting structure, and from the starting structure too where the guess goes far. A few collinear magnetic orders are tried wherever a moment survives, and the relaxation keeps the starting symmetry unless such an order lowers it. All this is at 0 K, for perfectly ordered crystals, without zero-point energy, spin–orbit coupling or a Hubbard U. D3 adds an attraction between pairs of atoms, whose strength goes by their elements and their numbers of neighbours. It is used with Becke–Johnson damping and without its three-body term. D4 has one, but its pair terms differ too, since they depend on charges and have other fitted numbers. In the binding between layers, chains or molecules, that difference outweighed the triples in about half of 38 crystals that we compared. For some elements the pairs' strength can change abruptly with the number of neighbours, which put steps of up to 75 meV per atom in the energies of their measured crystals as we scaled the cells. Such steps turned up with Cr, Mn, Fe, Co, Ni, Ge, Mo, Tc, Ru, Pd, In, Sn, W, Re, Tl and Pb, though seldom with some of them.", "caveats": ["It was published in Cc, but has C2/c within 0.1 Å."]}, "values": {"volume_Å3_per_atom": 13.46, "density_g_per_cm3": 3.01, "formation_energy_eV_per_atom": -2.502, "band_gap_eV": 3.6, "least_direct_gap_eV": 3.63, "magnetic_order": "none"}, "structure": {"cell": {"a": 10.537, "b": 9.265, "c": 5.84, "beta": 109.25}, "sites": [["Na", "4e", 0, 0.086, 0.25], ["Na", "4e", 0, 0.7113, 0.25], ["V", "8f", 0.2079, 0.4087, 0.2364], ["O", "8f", 0.1268, 0.1018, 0.6637], ["O", "8f", 0.1443, 0.2473, 0.1702], ["O", "8f", 0.146, 0.4914, 0.4578]], "relaxed_in": "r²SCAN+D3", "starting_structure": "a measured one from the Crystallography Open Database", "before_relaxation": {"space_group": "Cc", "cell": {"a": 10.494, "b": 9.434, "c": 5.863, "beta": 108.8}, "sites": [["Na", "4a", 0, 0.088, 0], ["Na", "4a", 0, 0.295, 0.5], ["V", "4a", 0.2076, 0.4102, 0.9887], ["V", "4a", 0.2925, 0.0897, 0.5109], ["O", "4a", 0.127, 0.099, 0.414], ["O", "4a", 0.143, 0.252, 0.933], ["O", "4a", 0.147, 0.494, 0.213], ["O", "4a", 0.352, 0.008, 0.292], ["O", "4a", 0.356, 0.247, 0.574], ["O", "4a", 0.373, 0.399, 0.085]]}}, "measured": ["Measured at an unlisted temperature, in space group Cc: a = 10.494 Å, b = 9.434 Å, c = 5.863 Å and β = 108.80° (Ferroelectrics 9, 49, 1975; COD 1536810). The relaxed volume is 2.0% smaller. The relaxed crystal is more symmetric than the measured one: its cell's shape differs by strains of up to 1.1%, and its atoms are displaced by up to 0.09 Å."], "notes_on_the_results": {"notes": ["Relaxed NaVO₃: space group C2/c, 20 atoms in the primitive cell, 13.46 Å³ per atom, 3.01 g/cm³", "The crystal began in space group Cc with 20 atoms in the primitive cell, and ended within 0.03 Å of this higher symmetry.", "Neighbours: Na1 has 6 O (2 at 2.29 and 4 at 2.35 Å) [NaO₆ octahedron, angles 84 to 98°]. Na2 has 6 O (2 at 2.34, 2 at 2.45 and 2 at 2.60 Å). V has 4 O (1 at 1.63, 1 at 1.65 and 2 at 1.80 Å) [VO₄ tetrahedron, uneven bonds, angles 105 to 112°]. O1 has 1 V at 1.65 Å and 3 Na (1 at 2.34 and 2 at 2.35 Å). O2 has 1 V at 1.63 Å and 2 Na at 2.29 and 2.45 Å. O3 has 2 V at 1.80 Å (139° apart) and 1 Na at 2.60 Å. The shortest Na–V distance is 3.16 Å, Na–Na 3.33 Å and V–V 3.37 Å.", "DFT ends in this structure both from the starting structure and from a learned potential's guess.", "Formation energy: −2.502 eV per atom, from bcc Na (space group Im-3m), bcc V (space group Im-3m) and O₂ molecules.", "Magnetism: no moments survive from a start with parallel spins.", "Band gap (r²SCAN+D3): 3.60 eV, indirect, from Γ to a point near k = (0.63, 0, −0.19). The least direct gap is 3.63 eV, at a point near k = (0.19, 0, −0.23). Here k is in the reciprocal axes of the conventional cell."]}, "run_times": {"this_calculation": ["r²SCAN+D3 single point, 2 runs (20 atoms, 36 k-points, spin-polarised): 19 s each on 4 vCPUs (AMD EPYC).", "r²SCAN+D3 single point (20 atoms, 144 k-points): 5 s on 16 vCPUs (AMD EPYC).", "r²SCAN+D3 relaxation, 2 runs (20 atoms): 12 s (36 k-points, 9 steps) and 19 s (30 k-points, 5 steps) on 16 vCPUs.", "r²SCAN+D3 single point with band energies, 3 runs (20 atoms, 36 k-points): from 4 s (bands at 33 k-points) to 10 s (bands at 34 k-points) on 16 vCPUs, summing to 21 s.", "s-dftd3, D3 dispersion energies at several volumes (20 atoms): 1 s on 4 vCPUs (AMD EPYC).", "Together these used 18 vCPU-minutes."]}}